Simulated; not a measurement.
{"formula": "EuCuOSe", "space_group": "P4/nmm", "property": "Mössbauer parameters", "of": {"nucleus": "151Eu"}, "method": {"name": "r²SCAN", "program": "dft", "known_error": "In our tests its isomer shifts missed 26 measured ones by 1.3 mm/s on average, of a range of 14."}, "notes": ["The parameters are for atoms at rest. Velocities are for the γ ray of 21.54 keV. The coupling is eQVzz, for the ground level's tabulated quadrupole moment Q of +903 mb (Stone, IAEA, INDC(NDS)-0833, 2021).", "The isomer shift is against EuF₃, from the density at the nucleus by a straight line that is fitted to the measured shifts of 26 sites. It spreads the shifts of Eu(II) about half as widely again as they are measured. For Eu(III) it has held only in oxides and a fluoride. Beside Cl and Br, r²SCAN left that ion partly divalent, and its shift 4 mm/s too low. We haven't compared this nucleus's calculated couplings with measured ones.", "Spin–orbit coupling is left out, which can move the gradients at and beside Eu. In our tests it moved some heavy elements' by next to nothing, and Bi's in Bi₂Se₃ by over half.", "The gradients are those of the magnetic state, whose order, uneven filling of the orbitals or slight distortion can give a site a gradient or an asymmetry that the structure's symmetry forbids.", "In a metal, Eu that is really trivalent or of intermediate valence can come out too nearly divalent, with a shift that is several mm/s too low.", "The remaining notes are on the crystal's structure and ground state.", "r²SCAN can make the volume of a compound of divalent Eu 5% too small. It also binds trivalent Eu too weakly, by about 0.6 eV for each Eu atom beyond its usual error, in our test against measurement.", "r²SCAN can choose the wrong magnetic order in a metal."], "caution": "The crystal's structure or ground state is in some doubt; see the notes after the results.", "structure": {"origin_choice": 2, "cell": {"a": 3.964, "c": 8.943}, "sites": [["Eu", "2c", 0.25, 0.25, 0.3719], ["Cu", "2a", 0.75, 0.25, 0], ["O", "2b", 0.75, 0.25, 0.5], ["Se", "2c", 0.25, 0.25, 0.8338]], "relaxed_in": "r²SCAN", "starting_structure": "a calculated one from the Materials Project"}, "values": {"sites": {"Eu": {"isomer_shift_mm_per_s": -1.9, "quadrupole_coupling_mm_per_s": null}}}, "ground_state": {"method": "r²SCAN", "program": "dft", "energy_above_hull_meV_per_atom": 0, "magnetic_order": "ferromagnetic", "kind_of_order_is_decided_in_this_method": false}, "notes_on_the_results": {"notes": ["At Eu the calculation gives a quadrupole coupling eQVzz of +18.50 mm/s, from Vzz = +14.7 along c and η = 0, with Vzz in 10²¹ V/m².", "No quadrupole coupling is given as a value, since the f shell isn't half full, and this calculation can't be relied on for which of its orbitals are filled.", "No hyperfine field is given, since in our tests at Eu and Gd its contact part was 3 to 8 times the whole measured field.", "The remaining notes are on the crystal's structure and ground state.", "Its Eu has a moment of about 6 μB, which marks it as trivalent, or nearly so. The real trivalent ion has no moment in its ground state, since its orbital moment, which is left out here, cancels its spin. r²SCAN also puts its one empty majority-spin 4f level at or just above the Fermi level, which closes any real gap or makes it far too narrow.", "The magnetic order is undecided, since the lowest states are too close to rank with confidence.", "r²SCAN puts europium's filled 4f states too high, which often closes a gap, and then makes its magnetic order unreliable. In that functional the crystal's electrons nearly fill whole bands, so the real one may well be a semiconductor."]}, "run_times": {"this_property": ["r²SCAN single point with electric field gradients, 2 runs (8 atoms, spin-polarised): 47 s (1,280 k-points) and 70 s (2,700 k-points) on 16 vCPUs (AMD EPYC)."]}}